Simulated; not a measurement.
{"formula": "NaSc3(H2PO3)6(HPO3)2", "space_group": "P-1", "property": "electric field gradients and quadrupole couplings", "method": {"name": "r²SCAN", "program": "dft", "known_error": "In our tests on 74 crystals, 83 quadrupole couplings of various elements lay typically 10% from the measured ones, and within 25% four times in five, though small ones can be far off."}, "notes": ["The gradients are for atoms at rest. Vzz is the tensor's principal value of largest size. A coupling is the size of eQVzz/h, for the isotope's tabulated quadrupole moment Q (Stone, IAEA, INDC(NDS)-0833, 2021). A site's number counts its element's sites in the structure's order.", "Our tests had no ²H. Where water or a CH₃, NH₃ or NH₄ group turns, a measured coupling is an average, and can be far smaller.", "The remaining notes are on the crystal's structure and ground state.", "The gap in r²SCAN is typically 20 to 30% too narrow, by our tests."], "caution": "Some of these results are doubtful; see the notes after them.", "structure": {"cell": {"a": 7.393, "b": 9.638, "c": 9.579, "alpha": 115.37, "beta": 100.85, "gamma": 101.48}, "sites": [["Na", "1a", 0, 0, 0], ["Sc", "1g", 0, 0.5, 0.5], ["Sc", "2i", 0.4956, 0.7638, 0.2209], ["H", "2i", 0.0318, 0.4435, 0.8795], ["H", "2i", 0.0533, 0.9244, 0.3976], ["H", "2i", 0.1433, 0.2018, 0.3391], ["H", "2i", 0.2387, 0.2881, -0.011], ["H", "2i", 0.2689, 0.7881, 0.9396], ["H", "2i", 0.4773, 0.4068, 0.3123], ["H", "2i", 0.5033, 0.8596, 0.8011], ["P", "2i", 0.2045, 0.4747, 0.8424], ["P", "2i", 0.215, 1.0047, 0.3749], ["P", "2i", 0.2989, 0.4205, 0.2503], ["P", "2i", 0.3192, 0.8775, 0.772], ["O", "2i", 0.1319, 0.0872, 0.2759], ["O", "2i", 0.1541, 0.4582, 0.6741], ["O", "2i", 0.1736, 0.4027, 0.3532], ["O", "2i", 0.1893, 0.7362, 0.6114], ["O", "2i", 0.2017, 0.2674, 0.0747], ["O", "2i", 0.2477, 0.8777, 0.918], ["O", "2i", 0.2875, 0.8795, 0.2636], ["O", "2i", 0.2979, 0.3501, 0.8541], ["O", "2i", 0.3307, 0.6488, 0.9702], ["O", "2i", 0.3328, 0.5715, 0.2355], ["O", "2i", 0.3369, 0.0425, 0.7882], ["O", "2i", 0.3563, 0.1347, 0.5355]], "relaxed_in": "r²SCAN", "starting_structure": "a calculated one from the Materials Project"}, "values": {"sites": {"Na": {"Vzz_1e21_V_per_m2": -0.53, "asymmetry": 0.22, "Vzz_axis": "at 17° to its shortest bond (to O)", "isotope": "23Na", "quadrupole_coupling_size_MHz": 1.33, "highest_NQR_line_MHz": 0.673}, "Sc1": {"Vzz_1e21_V_per_m2": 2.38, "asymmetry": 0.47, "isotope": "45Sc", "quadrupole_coupling_size_MHz": 12.7, "highest_NQR_line_MHz": 2.65}, "Sc2": {"Vzz_1e21_V_per_m2": -0.81, "asymmetry": 0.38, "isotope": "45Sc", "quadrupole_coupling_size_MHz": 4.31, "highest_NQR_line_MHz": 0.909}, "H1": {"Vzz_1e21_V_per_m2": 1.7, "asymmetry": 0.02, "isotope": "2H", "quadrupole_coupling_size_MHz": 0.117, "highest_NQR_line_MHz": 0.089}, "H2": {"Vzz_1e21_V_per_m2": 1.73, "asymmetry": 0.02, "isotope": "2H", "quadrupole_coupling_size_MHz": 0.119, "highest_NQR_line_MHz": 0.09}, "H3": {"Vzz_1e21_V_per_m2": 3.45, "asymmetry": 0.08, "isotope": "2H", "quadrupole_coupling_size_MHz": 0.238, "highest_NQR_line_MHz": 0.184}, "H4": {"Vzz_1e21_V_per_m2": 2.92, "asymmetry": 0.1, "isotope": "2H", "quadrupole_coupling_size_MHz": 0.202, "highest_NQR_line_MHz": 0.156}, "H5": {"Vzz_1e21_V_per_m2": 2.61, "asymmetry": 0.1, "isotope": "2H", "quadrupole_coupling_size_MHz": 0.18, "highest_NQR_line_MHz": 0.14}, "H6": {"Vzz_1e21_V_per_m2": 1.69, "asymmetry": 0.01, "isotope": "2H", "quadrupole_coupling_size_MHz": 0.117, "highest_NQR_line_MHz": 0.088}, "H7": {"Vzz_1e21_V_per_m2": 1.72, "asymmetry": 0.01, "isotope": "2H", "quadrupole_coupling_size_MHz": 0.119, "highest_NQR_line_MHz": 0.09}, "P1": {"Vzz_1e21_V_per_m2": -2.02, "asymmetry": 0.61}, "P2": {"Vzz_1e21_V_per_m2": 4.95, "asymmetry": 0.3}, "P3": {"Vzz_1e21_V_per_m2": 4.25, "asymmetry": 0.39}, "P4": {"Vzz_1e21_V_per_m2": 4.09, "asymmetry": 0.21}, "O1": {"Vzz_1e21_V_per_m2": 12.4, "asymmetry": 0.75, "isotope": "17O", "quadrupole_coupling_size_MHz": 7.7, "highest_NQR_line_MHz": 2.12}, "O2": {"Vzz_1e21_V_per_m2": 8.3, "asymmetry": 0.14, "isotope": "17O", "quadrupole_coupling_size_MHz": 5.14, "highest_NQR_line_MHz": 1.53}, "O3": {"Vzz_1e21_V_per_m2": 8.3, "asymmetry": 0.29, "isotope": "17O", "quadrupole_coupling_size_MHz": 5.14, "highest_NQR_line_MHz": 1.52}, "O4": {"Vzz_1e21_V_per_m2": 8.08, "asymmetry": 0.04, "isotope": "17O", "quadrupole_coupling_size_MHz": 5.0, "highest_NQR_line_MHz": 1.5}, "O5": {"Vzz_1e21_V_per_m2": 11.5, "asymmetry": 0.81, "isotope": "17O", "quadrupole_coupling_size_MHz": 7.14, "highest_NQR_line_MHz": 1.95}, "O6": {"Vzz_1e21_V_per_m2": 11.0, "asymmetry": 0.92, "isotope": "17O", "quadrupole_coupling_size_MHz": 6.79, "highest_NQR_line_MHz": 1.82}, "O7": {"Vzz_1e21_V_per_m2": 8.15, "asymmetry": 0.11, "isotope": "17O", "quadrupole_coupling_size_MHz": 5.04, "highest_NQR_line_MHz": 1.51}, "O8": {"Vzz_1e21_V_per_m2": 8.21, "asymmetry": 0.41, "isotope": "17O", "quadrupole_coupling_size_MHz": 5.08, "highest_NQR_line_MHz": 1.48}, "O9": {"Vzz_1e21_V_per_m2": 8.09, "asymmetry": 0.24, "isotope": "17O", "quadrupole_coupling_size_MHz": 5.01, "highest_NQR_line_MHz": 1.49}, "O10": {"Vzz_1e21_V_per_m2": 8.11, "asymmetry": 0.11, "isotope": "17O", "quadrupole_coupling_size_MHz": 5.02, "highest_NQR_line_MHz": 1.5}, "O11": {"Vzz_1e21_V_per_m2": 8.41, "asymmetry": 0.11, "isotope": "17O", "quadrupole_coupling_size_MHz": 5.2, "highest_NQR_line_MHz": 1.56}, "O12": {"Vzz_1e21_V_per_m2": 8.15, "asymmetry": 0.03, "isotope": "17O", "quadrupole_coupling_size_MHz": 5.04, "highest_NQR_line_MHz": 1.51}}}, "ground_state": {"method": "r²SCAN", "program": "dft", "energy_above_hull_meV_per_atom": 0, "magnetic_order": "none"}, "notes_on_the_results": {"notes": ["Where the asymmetry is near 1, Vzz's sign and axis say little."]}, "run_times": {"this_property": ["r²SCAN single point with electric field gradients (50 atoms, 80 k-points): 20 s on 16 vCPUs (AMD EPYC)."]}}